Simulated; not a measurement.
{"formula": "ZrFe4P2", "space_group": "P4_2/mnm", "property": "dilute substitutional solute", "of": {"solute": "Cu"}, "method": {"name": "r²SCAN supercell, relaxed in a fixed cell and corrected for its strain", "program": "dft", "known_error": "In pure non-magnetic metals, plain r²SCAN missed 22 measured heats of solution by 0.13 eV on average and up to 0.5, 32 changes of volume by 0.6 Å³ and up to 3.8, with transition metals' the worst, and 18 bindings with a vacancy by 0.07 eV and up to 0.2, and all three heats at saturation were 0.3 to 0.7 eV too high; no compound was checked; no magnet was checked in this functional."}, "notes": ["One atom of Cu took the place of one of Fe or P or Zr in a ferromagnetic supercell of 56 atoms that repeats every 9.9 Å, and the atoms were relaxed in the fixed cell. Each of three unlike sites was calculated.", "The remaining notes are on the crystal's structure and ground state.", "r²SCAN can give a metal moments that are too large, or that the real one lacks, and can choose the wrong order."], "caution": "Some of these results are doubtful; see the notes after them.", "structure": {"cell": {"a": 7.029, "c": 3.637}, "sites": [["Zr", "2a", 0, 0, 0], ["Fe", "8i", 0.1598, 0.5898, 0], ["P", "4f", 0.289, 0.289, 0]], "relaxed_in": "r²SCAN", "starting_structure": "a calculated one from the Materials Project"}, "values": {"replaces": "Fe", "heat_of_solution_from_its_element_eV": 0.39, "chemical_potential_of_the_replaced_atom_for_that_heat_from_its_element_eV": -0.03, "heat_of_solution_at_saturation_eV": 0.39, "change_of_volume_Å3_per_solute_atom": 0.0}, "ground_state": {"method": "r²SCAN", "program": "dft", "energy_above_hull_meV_per_atom": 0, "magnetic_order": "ferromagnetic"}, "notes_on_the_results": {"notes": ["Its heat of solution on Fe is 0.39 eV, counted from fcc Cu (space group Fm-3m). That is for the growth of the host that favours the solute most, with a chemical potential, counted from the element at 0 K, of −0.03 eV for Fe, in equilibrium with solid ZrP from the Materials Project and solid ZrFe₅P₃ from our own calculations. The heat would be 1.55 eV on P and 2.13 eV on Zr, in the growth that favours each. So those differences needn't be site preferences. The Cu prefers the site of Fe to that of P by 1.28 eV where the host is grown poorest in Fe, the site of Fe to that of P by 1.12 eV where it is poorest in P, and the site of Fe to that of P by 1.21 eV where it is poorest in Zr. None of the compounds of Cu that were calculated would form first in that growth, so the heat at saturation is the same. The higher the heat at saturation, the less dissolves.", "With the Cu on Fe, relaxing moves the nearest atoms: 3 P by 0.02 Å outwards on average; 6 Fe by between 0.02 Å inwards and 0.10 Å outwards. The Cu ends 0.08 Å off the site, and as nearest neighbours has 3 P at 2.32 Å and 6 Fe at 2.54 to 2.62 Å. By the cell's stress and the host's bulk modulus, each atom of Cu would hardly change the crystal's volume, by 0.0 Å³. The Cu has next to no moment. It changes the crystal's net moment by −2.62 μB.", "On P the Cu would change the volume by +4.4 Å³, has a moment of 0.17 μB along the host's, and has 6 Fe at 2.37 Å and 2 Zr at 2.82 Å. On Zr it would change the volume by +0.9 Å³, ends 0.80 Å off the site, has next to no moment, and has 2 P at 2.37 Å and 4 Fe at 2.65 to 2.69 Å.", "No site between the atoms was calculated. Each cell was relaxed again after the Cu had been pushed 0.3 Å off its place, so that no symmetry could hold it. That lowered the cell's energy by 0.10 eV for the lone Cu on Zr, and the results above are for that form. A lower form may still have been missed. Zero-point motion and the entropy of vibrations are left out."]}, "run_times": {"this_property": ["Choice of a supercell: 1 s on 16 vCPUs (Intel Xeon).", "r²SCAN single point, 16 runs (spin-polarised): from 19 s (14 atoms, 800 k-points) to 11 min (56 atoms, 200 k-points) on 16 vCPUs, summing to 48 min.", "r²SCAN relaxation in a fixed cell, 10 runs (56 atoms, 3×3×3 k-mesh, spin-polarised): from 42 s (4 steps) to 4.3 min (5 steps) on 16 vCPUs, summing to 23 min.", "Together these used 19 vCPU-hours.", "Its runs, timed or not, include those on the perfect crystal, but not any shared ones behind its elements' energies and its competing phases."]}}